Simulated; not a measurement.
{"formula": "V5WRu2", "space_group": "I4/mmm", "property": "orbital make-up of the electronic states", "method": {"name": "r²SCAN, with Löwdin's projections of the states", "program": "our DFT code", "known_error": "In our tests on 61 crystals, our DFT code and VASP agreed within 0.05 eV on a centre and 1 point on a share nine times in ten, but another choice of orbitals often changes a share by 10 to 60% of itself, and typically moves a centre by 0.1 eV, or by 0.3 for an early metal's d and 0.7 for a metal's p."}, "notes": ["Our DFT code projects the states on free atoms' orbitals, made orthogonal by Löwdin's method, and our own script averages over energy, so counts and shares are approximate.", "A shell's centre is the mean energy of the middle 80% of its filled states, over all its element's atoms, and its marks are the means around their 10% and 90% points. Its count includes its share of the bonds, so a formally empty shell has one too.", "Energies are from the Fermi level, and states are counted down to −12 eV, or −17 for V 3d and W 5d. A shell may have gaps between its marks, so its centre is a mean and needn't be a level. Weight in a distant band can pull a mark far out, and the centre too.", "Densities of states are of both spins, and are converged to about 5%, except beside narrow peaks and in dips. Those at the Fermi level are averaged over about 0.1 eV, so beside a steep edge they take in its tail.", "The rest of the states lies in shells that aren't named, such as most elements' outer s, or in no orbital, as between the atoms. Most metals' empty p shells aren't projected on, so their neighbours' counts and shares take in part of that weight.", "These states are calculated without spin–orbit coupling, which would split W 5d."], "values": {"filled_shells": {"V 3d": {"electrons_per_atom": 3.9, "centre_eV": -2.1, "lower_mark_eV": -4.3, "upper_mark_eV": -0.6}, "W 5d": {"electrons_per_atom": 5.1, "centre_eV": -2.62, "lower_mark_eV": -4.4, "upper_mark_eV": -1.1}, "Ru 4d": {"electrons_per_atom": 7.3, "centre_eV": -3.35, "lower_mark_eV": -4.8, "upper_mark_eV": -1.6}}, "states_at_the_fermi_level_per_eV_per_atom": 0.62, "mean_states_per_eV_per_atom_in_ranges_from_the_fermi_level": {"−1.5 to 0 eV": 0.93, "−0.3 to 0 eV": 0.56, "0 to 0.3 eV": 0.6, "0 to 1.5 eV": 1.22}, "shares_at_the_fermi_level_percent": {"V 3d": 67, "Ru 4d": 14, "W 5d": 9, "the rest": 10}, "states_at_the_fermi_level_per_eV_per_atom_of_its_element": {"V 3d": 0.67, "W 5d": 0.44, "Ru 4d": 0.35}}, "structure": {"cell": {"a": 4.233, "c": 12.091}, "sites": [["V", "2a", 0, 0, 0], ["V", "8g", 0, 0.5, 0.1246], ["W", "2b", 0, 0, 0.5], ["Ru", "4e", 0, 0, 0.2491]], "relaxed_in": "r²SCAN", "starting_structure": "a calculated one from the Alexandria database"}, "ground_state": {"method": "r²SCAN", "program": "our DFT code", "energy_above_hull_meV_per_atom": 17, "magnetic_order": "none"}, "notes_on_the_results": {"notes": ["Within 1.5 eV of the Fermi level the density of states, per eV and atom and averaged over about 0.1 eV, is highest (2.04) at +1.40 eV. Within 1.5 eV of the Fermi level it is lowest (0.48) at −0.30 eV."]}, "run_times": {"this_property": ["Our DFT code, r²SCAN single point with density of states (8 atoms, 9×9×9 k-mesh, 17×17×17 k-mesh for the density of states): 21 s on 16 vCPUs (AMD EPYC)."]}}